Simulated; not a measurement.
{"formula": "Pd2Si", "space_group": "P-62m", "property": "dilute substitutional solute", "of": {"solute": "Pt"}, "method": {"name": "r²SCAN supercell, relaxed in a fixed cell and corrected for its strain", "program": "dft", "known_error": "In pure non-magnetic metals, plain r²SCAN missed 22 measured heats of solution by 0.13 eV on average and up to 0.5, 32 changes of volume by 0.6 Å³ and up to 3.8, with transition metals' the worst, and 18 bindings with a vacancy by 0.07 eV and up to 0.2, and all three heats at saturation were 0.3 to 0.7 eV too high; no compound was checked."}, "notes": ["One atom of Pt took the place of one of Pd or Si in a supercell of 54 atoms that repeats every 9.5 Å, and the atoms were relaxed in the fixed cell. Each of four unlike sites was calculated.", "An element's sites are numbered in the order in which the structure lists them."], "structure": {"cell": {"a": 6.463, "c": 3.51}, "sites": [["Pd", "3f", 0.3937, 0, 0], ["Pd", "3g", 0.7355, 0, 0.5], ["Si", "1a", 0, 0, 0], ["Si", "2d", "1/3", "2/3", 0.5]], "relaxed_in": "r²SCAN", "starting_structure": "a measured one from the Crystallography Open Database"}, "values": {"replaces": "Pd", "site": ["Pd", "3g", 0.7355, 0, 0.5], "heat_of_solution_from_its_element_eV": -1.21, "chemical_potential_of_the_replaced_atom_for_that_heat_from_its_element_eV": -1.02, "heat_of_solution_at_saturation_eV": null, "change_of_volume_Å3_per_solute_atom": 0.7}, "ground_state": {"method": "r²SCAN", "program": "dft", "energy_above_hull_meV_per_atom": 0, "magnetic_order": "none"}, "notes_on_the_results": {"notes": ["With the Pt on Si2, a check fails. Of the 18 atoms over 5.1 Å away, it moves 1 by more than the 0.5 Å that is allowed. The largest such move is Si's 0.64 Å, so the supercell may be too small for it, or the crystal unstable. So any figure below for the heat at saturation is only as calculated, and doesn't count as a value.", "Its heat of solution on Pd2 is −1.21 eV, counted from fcc Pt (space group Fm-3m), so dissolving it gives off heat. That is for the growth of the host that favours the solute most, with a chemical potential, counted from the element at 0 K, of −1.02 eV for Pd, in equilibrium with elemental Si. The heat would be −1.00 eV on Pd1, 0.26 eV on Si2 and 2.57 eV on Si1, in the growth that favours each. So those differences needn't be site preferences. The Pt prefers the site of Pd2 to that of Si2 by 2.76 eV where the host is grown poorest in Pd, and the site of Pd2 to that of Si2 by 0.83 eV where it is poorest in Si. At saturation the heat on Pd2 is 0.01 eV, with chemical potentials, counted from the elements at 0 K, of −0.58 eV for Pt and −0.38 eV for Pd, in equilibrium with solid PdPtSi (structure by analogy). That heat depends on how stable solid PdPtSi really is, for which only a predicted structure was used. With little or no cost even then, it may dissolve far beyond the dilute limit, or form a compound that isn't listed.", "With the Pt on Pd2, relaxing moves the nearest atoms: 4 Si by 0.01 Å inwards; 6 Pd by 0.03 Å outwards. The Pt stays on the site, and as nearest neighbours has 4 Si at 2.39 to 2.45 Å and 6 Pd at 2.84 to 2.88 Å. By the cell's stress and the host's bulk modulus, each atom of Pt would swell the crystal by 0.7 Å³, or 5% of a mean atom's volume. The Pt has next to no moment.", "On Pd1 the Pt would change the volume by +0.5 Å³, and has 5 Si at 2.51 to 2.62 Å and 6 Pd at 2.82 to 2.85 Å. On Si1 it would change the volume by +13.7 Å³, and has 9 Pd at 2.54 to 2.84 Å.", "No site between the atoms was calculated. Each cell was relaxed again after the Pt had been pushed 0.3 Å off its place, so that no symmetry could hold it. That lowered the cell's energy by 0.23 eV for the lone Pt on Si1, and the results above are for that form. A lower form may still have been missed. Zero-point motion and the entropy of vibrations are left out."]}, "run_times": {"this_property": ["Choice of a supercell: 2 s on 16 vCPUs (AMD EPYC).", "r²SCAN single point, 3 runs (9 atoms, 1,458 k-points): 24 to 33 s each on 4 vCPUs, summing to 87 s.", "r²SCAN single point, 10 runs (54 atoms): from 56 s (3×3×3 k-mesh, spin-polarised) to 6.8 min (243 k-points) on 16 vCPUs (AMD EPYC), summing to 25 min.", "r²SCAN relaxation in a fixed cell, 13 runs (54 atoms, 3×3×3 k-mesh): from 40 s (5 steps) to 3.3 min (10 steps) on 16 vCPUs (AMD EPYC), summing to 18 min.", "Together these used 12 vCPU-hours.", "Its runs, timed or not, include those on the perfect crystal, but not any shared ones behind its elements' energies and its competing phases."]}}